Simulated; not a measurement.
{"formula": "KSrVF6", "space_group": "P-31c", "property": "magnetic ground state among collinear orders", "method": {"name": "r²SCAN+U (U = 1 eV on V)", "program": "dft", "known_error": "On oxides and halides with a U in our tests, it told rightly whether a magnet has a net moment or is an antiferromagnet in 158 of 184, missed measured ordered moments by 0.3 μB on average, and gave an order to 10 of 11 that really have none. Its competing phases and elements may have used any of our builds. Put on one zero, their energies agreed within 0.13 meV per atom in nine of ten, but about one magnetic run in fifty ended in another state."}, "notes": ["The moments are spins alone, and a site's is that within a sphere whose radius is about 0.4 of its atom's shortest bond.", "This is the lowest state found from seven collinear starts.", "In our tests on five chlorides and bromides, the gap in r²SCAN with a U was up to 1.5 eV too narrow. We have tested no fluoride, whose gap may be several eV too narrow."], "caution": "Some of these results are doubtful; see the notes after them.", "values": {"magnetic_order": "ferromagnetic", "kind_of_order_is_decided_in_this_method": false, "net_moment_μB_per_formula_unit": 2.0, "magnetisation_T": 0.15, "site_moments_μB": {"V": 1.55}}, "structure": {"cell": {"a": 5.999, "c": 9.949}, "sites": [["K", "2b", 0, 0, 0], ["Sr", "2c", "1/3", "2/3", 0.25], ["V", "2d", "2/3", "1/3", 0.25], ["F", "12i", 0.058, 0.3984, 0.6423]], "relaxed_in": "r²SCAN+U (U = 1 eV on V)", "starting_structure": "a calculated one from the Alexandria database"}, "ground_state": {"method": "r²SCAN+U", "program": "dft", "energy_above_hull_meV_per_atom": 70}, "notes_on_the_results": {"notes": ["The lowest orders that were compared lie within 1 meV per magnetic atom of each other, so in this method the crystal would order only below about 10 K, if at all, unless other pairs of spins couple more strongly.", "The magnetic order is undecided, since the lowest states are too close to rank with confidence. One of them has opposed spins and no net moment, and the values are for another.", "The electrons with a U may settle in several states, and this is the lowest that a search found in this cell."]}}